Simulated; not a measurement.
{"formula": "AgIn5S8", "space_group": "F-43m", "property": "effective masses", "method": {"name": "r²SCAN without spin–orbit coupling or phonons, as the bare bands' conductivity masses, averaged over each edge's carriers at 300 K", "program": "The DFT code and BoltzTraP2 26.3.1"}, "notes": ["The distance to the next band is the least at one k-point, among the states within 0.1 eV of the edge.", "Coordinates of k are in the reciprocal axes of the conventional cell.", "The remaining notes are on the crystal's structure and ground state.", "r²SCAN puts Cu's and Ag's filled d levels too high, so such a compound's gap is typically 0.6 to 1.1 eV too narrow, and can close."], "caution": "Some of these results are doubtful; see the notes after them.", "structure": {"cell": {"a": 10.882}, "sites": [["Ag", "4a", 0, 0, 0], ["In", "4c", 0.25, 0.25, 0.25], ["In", "16e", 0.6309, 0.6309, 0.6309], ["S", "16e", 0.3839, 0.3839, 0.3839], ["S", "16e", 0.8676, 0.8676, 0.8676]], "relaxed_in": "r²SCAN", "starting_structure": "a calculated one from the Materials Project"}, "values": {"electron_mass_mₑ": 0.13, "electron_density_of_states_mass_mₑ": 0.13, "effective_density_of_conduction_states_at_300_K_per_cm3": 1.1e+18, "conduction_bottom_at": "Γ", "distance_to_the_next_conduction_band_eV": 1.22, "hole_mass_mₑ": 1.7, "hole_density_of_states_mass_mₑ": 10, "effective_density_of_valence_states_at_300_K_per_cm3": 8e+20, "valence_top_at": "near k = (0.4, 0.4, 0)", "distance_to_the_next_valence_band_eV": 0.0}, "measured": ["Measured on AgIn5S8 (alloy, Fd-3m): electron mass 0.2 m_e (fit to temperature-dependent Hall data)."], "ground_state": {"method": "r²SCAN", "program": "dft", "energy_above_hull_meV_per_atom": 0, "magnetic_order": "none"}, "notes_on_the_results": {"notes": ["The gap of these bands, 0.45 eV, is well under HSE06's with spin–orbit coupling, 0.94, so a light band's mass is probably too light.", "The remaining notes are on the crystal's structure and ground state.", "Learned potentials relaxed some other structures of this formula and put them higher, and DFT didn't calculate them, so one may still be lower."], "on_the_method": {"known_error": "These bands' gap is far from HSE06's, which our tests don't cover, and a light band's mass can then be off by a factor of two or more."}}, "run_times": {"this_property": ["r²SCAN single point with band energies (14 atoms, 4×4×4 k-mesh, bands at 16 k-points): 21 s on 4 vCPUs (AMD EPYC).", "r²SCAN single point with band energies, 5 runs (14 atoms, 4×4×4 k-mesh): from 14 s (bands at 84 k-points) to 41 s (bands at 320 k-points) on 16 vCPUs (AMD EPYC), summing to 2.2 min.", "BoltzTraP2, band interpolation and Boltzmann transport (14 atoms, 4 bands, 455 irreducible k-points): 11 s on 4 vCPUs (AMD EPYC).", "Together these used 37 vCPU-minutes."]}}